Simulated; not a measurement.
{"formula": "Fe12P5", "space_group": "R32", "property": "magnetic ground state among collinear orders", "method": {"name": "r²SCAN", "program": "dft", "known_error": "On metals of V to Ni other than oxides and halides in our tests, it told rightly whether a magnet has a net moment or is an antiferromagnet in 82 of 96, made strong magnets' net moments 14% too large on average, and gave moments to 13 of 22 that have no magnetic order. Its competing phases and elements may have used any of our builds. Put on one zero, their energies agreed within 0.13 meV per atom in nine of ten, but about one magnetic run in fifty ended in another state."}, "notes": ["The moments are spins alone, and a site's is that within a sphere whose radius is about 0.4 of its atom's shortest bond.", "A label such as Fe1 counts that element's sites, in the structure's order.", "Moments that are too large can reverse the polarisation's sign, as they do in iron.", "r²SCAN puts the magnetic metals Cr, Fe and Co too low in energy beside many of their compounds, so one that has been made can seem unstable, most of all where that element is among its competing phases.", "In our tests r²SCAN made most magnetic metals' net moments too large, a few by over half. A weak moment can be several times too large, and even a large one may not be real."], "caution": "Some of these results are doubtful; see the notes after them.", "structure": {"cell": {"a": 6.513, "c": 15.558}, "sites": [["Fe", "3a", 0, 0, 0], ["Fe", "6c", 0, 0, 0.3784], ["Fe", "9e", 0.2435, 0, 0.5], ["Fe", "18f", 0.033, 0.7691, 0.753], ["P", "6c", 0, 0, 0.1429], ["P", "9d", 0.3477, 0, 0]], "relaxed_in": "r²SCAN", "starting_structure": "a guess, made by putting other elements into another crystal's structure, and relaxing or resizing it with learned potentials"}, "values": {"magnetic_order": "ferrimagnetic", "kind_of_order_is_decided_in_this_method": true, "net_moment_μB_per_formula_unit": 24.37, "magnetisation_T": 1.49, "site_moments_μB": {"Fe1": -0.29, "Fe2": 2.03, "Fe3": 2.86, "Fe4": 2.18, "P1": -0.05, "P2": -0.07}, "spin_polarisation_at_fermi_level_percent": -28, "list_of_orders": [{"order": "parallel spins on Fe2, Fe3 and Fe4 with Fe1 opposed", "energy_meV_per_magnetic_atom": 0}, {"order": "spins opposed in none of the Fe3–Fe4 pairs at 2.42 Å and all of the Fe2–Fe4 pairs at 2.61 Å (2.0 to 2.9 μB on only 11/12 of the Fe)", "energy_meV_per_magnetic_atom": 68}, {"order": "spins opposed in 1/6 of the Fe3–Fe4 pairs at 2.42 Å, 2/3 of the Fe2–Fe4 pairs at 2.61 Å and half of the Fe1–Fe4 pairs at 2.72 Å", "energy_meV_per_magnetic_atom": 179}, {"order": "spins opposed in all of the Fe3–Fe4 pairs at 2.42 Å and none of the Fe2–Fe4 pairs at 2.61 Å (1.9 to 2.8 μB on only 11/12 of the Fe)", "energy_meV_per_magnetic_atom": 216}]}, "ground_state": {"method": "r²SCAN", "program": "dft", "energy_above_hull_meV_per_atom": 41}, "notes_on_the_results": {"notes": ["By their coarse meshes of k-points, the list's energies can be several meV off.", "The polarisation is averaged over about 0.1 eV, and is negative since it favours the minority spin.", "Learned potentials relaxed some other structures of this formula and put them higher, and DFT didn't calculate them, so one may still be lower.", "This is the lowest state found from 18 collinear starts. The list's distances and energies, per magnetic atom, are from rougher runs with fewer k-points, on the structure relaxed from parallel spins. With the two compared states relaxed and with the full k-points, the best other state whose large spins aren't parallel (spins opposed in none of the Fe3–Fe4 pairs at 2.42 Å, all of Fe2–Fe4 at 2.61 Å and half of Fe1–Fe4 at 2.72 Å) lies 54 meV per magnetic atom higher. The list leaves out further states, from +180 up. The atoms that count as magnetic here are 11/12 of the Fe."]}}